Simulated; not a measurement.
{"material": "AlN with Lu on 33.3% of the cation sites, as a (0001) film at -1% biaxial strain", "series": ["AlN with 16 X on cation sites, in a cell of 48 formula units, as a film at -1% strain: the element X changes", "AlN with n Lu on cation sites, in a cell of 48 formula units, as a film at -1% strain: the number n changes", "AlN with 16 Lu on cation sites, in a cell of 48 formula units, as a film: the strain changes"], "method": "Plane-wave PAW DFT in our DFT code, with static nuclei, in a neutral periodic cell of 48 formula units, Al32Lu16N48. Structures were searched with the learned potential PET-MAD, which also proposed the steps, and relaxed on r²SCAN+rVV10's forces at the k-point (¼, ¼, ¼). Values in r²SCAN, PBEsol and LDA are each relaxed again in that functional, on its own lattice, and HSE06's are single points on the r²SCAN+rVV10 structures. Energies, gaps and charges are taken on four k-points that include Γ, after a search for lower electronic states, which also tries spin in the main method, and in the others if the gap is narrow. A gap is between the last filled and the first empty level there, a defect's included. The smooth cutoff is centred at 570 eV, or 510 eV in HSE06. The film is a bulk cell with no surfaces, whose plane is held at this strain from the same composition's stress-free wurtzite phase (positive is tensile). Its height is free. The cations are in one fixed quasi-random arrangement. Coordinations are Hoppe's effective ones, with their weighted bond lengths. The layered structure is the wurtzite's own cell, relaxed with each column's mean buckling held at zero, so it needn't be a minimum. Two cells' levels are lined up by the mean electrostatic potential at their N atoms. There is no vibrational, surface or interface energy.", "known_errors": ["The checks against measurements give mean differences, for r²SCAN+rVV10 unless another method is named. Our marks were set beforehand. A value's is in brackets, and changes between compositions or stresses have to be within 50% of their size, with 80% going the right way.", "The lattice constant a, against AlScN and GaScN films: 0.8% off on 13 values (mark 1%); the changes are 31% off; 9 of 9 go the right way. This met our marks.", "The ratio c/a, against AlScN, AlBN, GaScN and ZnMgO films: 0.9% off on 20 values (mark 1.5%); the changes are 33% off; 12 of 12 go the right way. This met our marks.", "The HSE06 gap, against AlScN, AlBN, AlYN and ZnMgO films: 12% off on 13 values (mark 10%); the changes are 39% off; 7 of 8 go the right way. This missed our marks.", "The dopant's share past which rock salt is lower than wurtzite, against where it first appears in films: 33% off on 4 values (mark 25%). This missed our marks. It's 49% against 35 to 40% in AlScN, 37% against 58% in ZnMgO, and 19% against 30% in AlCrN.", "Other dopants weren't checked, nor the effects of vacancies or strain.", "VASP's r²SCAN+rVV10 differs by 1% on 7 energies (of 339 meV per formula unit on average).", "In undoped crystals, on 33 energies (of 350 meV per formula unit on average), the differences from the RPA are 3% for r²SCAN+rVV10, 5% for r²SCAN, 9% for PBEsol, 6% for LDA and 4% for HSE06.", "A doped cell's stress-free phases are searched twice, the second time harder. So a lower form may remain.", "Another quasi-random arrangement of the dopants changed 36 energies between phases by 5% on average, and 27 meV per formula unit at most."], "energy_over_the_wurtzite_phase_meV_per_formula_unit": {"layered hexagonal (held flat)": {"r²SCAN+rVV10": 385.2, "r²SCAN": 389.5, "PBEsol": 347.0, "LDA": 353.6, "HSE06": 397.9, "methods_agree_on_the_sign": "yes"}}, "lowest_of_these": {"r²SCAN+rVV10": "wurtzite", "r²SCAN": "wurtzite", "PBEsol": "wurtzite", "LDA": "wurtzite", "HSE06": "wurtzite"}, "changes": {"from": "AlN with Lu on 33.3% of the cation sites, as a (0001) film at 0% biaxial strain", "the layered hexagonal (held flat) phase's energy over the wurtzite phase's, in meV per formula unit": {"r²SCAN+rVV10": 67.4, "r²SCAN": 65.1, "PBEsol": 67.0, "LDA": 70.3, "HSE06": 65.4, "methods_agree_on_the_sign": "yes"}, "the wurtzite phase's gap, in eV": {"r²SCAN+rVV10": 0.07, "r²SCAN": 0.07, "PBEsol": 0.07, "LDA": 0.1, "HSE06": 0.06, "methods_agree_on_the_sign": "yes"}, "the wurtzite phase's last filled and first empty levels, in eV": {"HSE06": [-0.03, 0.03]}}, "phases": {"wurtzite": {"search": "PET-MAD relaxed 17 starts, of which 17 kept this phase, and r²SCAN+rVV10 refined 1.", "r²SCAN+rVV10": {"a_A": 3.278, "c_A": 5.167, "c_over_a": 1.576, "mean_u": 0.3874, "least_and_most_buckling_of_a_column_A": [0.34, 0.73], "volume_per_cation_site_A3": 24.04, "by_element": {"Al": {"coordination": 4.0, "bond_A": 1.91, "bader_charge_e": 2.49}, "Lu": {"coordination": 4.0, "bond_A": 2.157, "bader_charge_e": 1.92}, "N": {"coordination": 3.6, "bond_A": 1.955, "bader_charge_e": -2.3}}, "mean_stress_in_the_plane_GPa": -2.8}, "r²SCAN": {"a_A": 3.283, "c_A": 5.18}, "PBEsol": {"a_A": 3.284, "c_A": 5.16}, "LDA": {"a_A": 3.257, "c_A": 5.113}, "gap_eV": {"r²SCAN+rVV10": 3.61, "r²SCAN": 3.63, "PBEsol": 3.07, "LDA": 3.2, "HSE06": 4.35}}, "layered hexagonal (held flat)": {"r²SCAN+rVV10": {"a_A": 3.278, "c_A": 4.774, "c_over_a": 1.456, "mean_u": 0.5, "least_and_most_buckling_of_a_column_A": [0.0, 0.0], "volume_per_cation_site_A3": 22.22, "by_element": {"Al": {"coordination": 3.3, "bond_A": 1.83, "bader_charge_e": 2.5}, "Lu": {"coordination": 4.2, "bond_A": 2.119, "bader_charge_e": 1.9}, "N": {"coordination": 3.0, "bond_A": 1.877, "bader_charge_e": -2.3}}, "mean_stress_in_the_plane_GPa": -28.3}, "r²SCAN": {"a_A": 3.283, "c_A": 4.819}, "PBEsol": {"a_A": 3.284, "c_A": 4.727}, "LDA": {"a_A": 3.257, "c_A": 4.665}, "gap_eV": {"r²SCAN+rVV10": 1.92, "r²SCAN": 2.05, "PBEsol": 1.39, "LDA": 1.27, "HSE06": 2.67}, "last_filled_and_first_empty_levels'_shifts_from_the_wurtzite_phase_eV": {"HSE06": [1.19, -0.49]}}}, "r²SCAN+rVV10_structure_of_the_wurtzite_phase": {"cell_A": [[9.835, 0.0, 0.0], [0.0, 11.356, 0.0], [0.0, 0.0, 10.333]], "fractional_positions": {"Al": "0.9987 0.0135 0.9973; 0.1663 0.2425 0.9994; 0.9967 0.1581 0.2481; 0.9922 0.0103 0.5034; 0.1488 0.2549 0.5020; 0.9931 0.1705 0.7504; 0.1605 0.4122 0.7515; 0.9908 0.6735 0.2633; 0.1543 0.9280 0.2601; 0.9880 0.4955 0.5134; 0.9917 0.6695 0.7433; 0.1568 0.9215 0.7502; 0.3320 0.1692 0.2639; 0.5090 0.4065 0.2594; 0.5143 0.2487 0.4937; 0.3382 0.4934 0.0087; 0.5032 0.7459 0.9957; 0.5150 0.9211 0.2614; 0.5174 0.7507 0.5070; 0.5086 0.9102 0.7421; 0.8316 0.2455 0.9930; 0.6736 0.1591 0.2619; 0.6782 0.9971 0.5028; 0.8331 0.2481 0.5064; 0.6758 0.1621 0.7414; 0.8303 0.4122 0.7468; 0.6571 0.4978 0.9953; 0.8401 0.9219 0.2609; 0.6794 0.5017 0.5082; 0.8295 0.7514 0.5084; 0.6741 0.6685 0.7464; 0.8407 0.9229 0.7428", "Lu": "0.1570 0.4084 0.2403; 0.9933 0.4937 0.9796; 0.1513 0.7577 0.0075; 0.1569 0.7558 0.4920; 0.3358 0.9946 0.0103; 0.5054 0.2539 0.0100; 0.3404 0.0009 0.4829; 0.3284 0.1632 0.7357; 0.5080 0.4151 0.7412; 0.3410 0.6732 0.2373; 0.3332 0.4929 0.4878; 0.3338 0.6717 0.7558; 0.6706 0.9993 0.9967; 0.8299 0.4101 0.2515; 0.8262 0.7569 0.9916; 0.6699 0.6686 0.2512", "N": "0.9971 0.0016 0.1873; 0.1649 0.2237 0.1855; 0.9916 0.1692 0.4370; 0.1369 0.4125 0.4467; 0.9997 0.0099 0.6877; 0.1412 0.2576 0.6857; 0.9993 0.1748 0.9379; 0.1848 0.4038 0.9460; 0.9920 0.5238 0.1857; 0.1488 0.7641 0.2240; 0.9752 0.6537 0.4483; 0.1431 0.9366 0.4378; 0.9965 0.4991 0.7054; 0.1465 0.7603 0.7038; 0.9926 0.6674 0.9208; 0.1505 0.9338 0.9337; 0.3386 0.0008 0.2323; 0.5052 0.2406 0.2219; 0.3283 0.1944 0.4507; 0.5295 0.4104 0.4453; 0.3335 0.9756 0.6953; 0.5203 0.2359 0.6763; 0.3260 0.1698 0.9436; 0.4953 0.4291 0.9456; 0.3501 0.4824 0.2007; 0.5108 0.7772 0.1746; 0.3551 0.6793 0.4495; 0.5308 0.9062 0.4420; 0.3145 0.4920 0.6935; 0.5221 0.7525 0.6872; 0.3378 0.6589 0.9757; 0.5026 0.8964 0.9227; 0.6744 0.0013 0.2101; 0.8331 0.2294 0.1808; 0.6758 0.1610 0.4460; 0.8322 0.4111 0.4625; 0.6728 0.9983 0.6903; 0.8336 0.2487 0.6905; 0.6782 0.1718 0.9233; 0.8063 0.4039 0.9343; 0.6507 0.4896 0.1792; 0.8478 0.7660 0.2014; 0.6731 0.6639 0.4587; 0.8395 0.9167 0.4491; 0.6886 0.5111 0.6888; 0.8334 0.7568 0.6955; 0.6507 0.6552 0.9334; 0.8533 0.9325 0.9240"}}, "run_times": ["one phase's search with PET-MAD, and its r²SCAN+rVV10 relaxations in our DFT code (96 atoms): 219 s on 4 vCPUs (AMD EPYC).", "one phase's search with PET-MAD, and its r²SCAN+rVV10 relaxations in our DFT code (96 atoms): 222 s on 8 vCPUs (Intel Xeon).", "one phase's r²SCAN+rVV10 relaxations in our DFT code as a clamped film, with starts and steps from PET-MAD (96 atoms): 199 s on 8 vCPUs (Intel Xeon).", "one route's r²SCAN+rVV10 relaxations and elastic bands in our DFT code, with starts and steps from PET-MAD (96 atoms): 1,603 s on 8 vCPUs (Intel Xeon).", "r²SCAN+rVV10 single points in our DFT code, with a search for lower electronic states and Bader charges (96 atoms): 697 s on 8 vCPUs (Intel Xeon).", "the phases, bands and saddle relaxed again in r²SCAN, in our DFT code, with steps from PET-MAD (96 atoms): 1,126 s on 8 vCPUs (Intel Xeon).", "r²SCAN single points in our DFT code, with a search for lower electronic states (96 atoms): 195 s on 8 vCPUs (Intel Xeon).", "the phases, bands and saddle relaxed again in PBEsol, in our DFT code, with steps from PET-MAD (96 atoms): 851 s on 8 vCPUs (Intel Xeon).", "PBEsol single points in our DFT code, with a search for lower electronic states (96 atoms): 58 s on 8 vCPUs (AMD EPYC).", "the phases, bands and saddle relaxed again in LDA, in our DFT code, with steps from PET-MAD (96 atoms): 652 s on 8 vCPUs (Intel Xeon).", "LDA single points in our DFT code, with a search for lower electronic states (96 atoms): 80 s on 8 vCPUs (AMD EPYC).", "HSE06 single points in our DFT code, with a search for lower electronic states (96 atoms): 30 s on one H100."]}